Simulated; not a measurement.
{"formula": "K9Sm3Si12O32F2", "space_group": "P-1", "property": "band gap under pressure", "method": {"name": "r²SCAN, from cells of slightly less and more volume with the shape and atoms relaxed, at 0 K", "program": "our DFT code", "known_error": "In our tests of r²SCAN on nine mostly stiff crystals without moments, the gap's dE/d ln V was on average 1.0 eV from the measured one and its dE/dP 7 meV per GPa, though a soft crystal's error per GPa can be many times that; none of those tests used our PAW files with 4f in the core."}, "notes": ["With 4f held in the core, the band edges are those of the other electrons, and the real crystal may have a 4f level between them.", "The remaining notes are on the crystal's structure and ground state.", "Sm is calculated as trivalent, with its 4f electrons held in the core, so their moment and levels are left out. Its PAW file is pslibrary's, regenerated with an added f projector that was set by agreement with VASP.", "Sm's empty 4f level may really lie below the conduction band, and narrow the gap.", "The gap in r²SCAN is usually too narrow, unless a real 4f level lies inside it."], "structure": {"cell": {"a": 6.918, "b": 11.401, "c": 11.496, "alpha": 87.44, "beta": 89.57, "gamma": 80.16}, "sites": [["K", "1a", 0, 0, 0], ["K", "2i", 0.2302, 0.385, 0.9816], ["K", "2i", 0.3294, 0.1518, 0.7862], ["K", "2i", 0.3298, 0.1924, 0.2205], ["K", "2i", 0.4854, 0.6698, 0.488], ["Sm", "1f", 0.5, 0, 0.5], ["Sm", "2i", 0.0153, 0.5153, 0.665], ["Si", "2i", 0.0519, 0.2326, 0.5115], ["Si", "2i", 0.1566, 0.9109, 0.3029], ["Si", "2i", 0.1622, 0.8604, 0.6902], ["Si", "2i", 0.188, 0.6958, 0.1617], ["Si", "2i", 0.2181, 0.6645, 0.8844], ["Si", "2i", 0.4807, 0.4827, 0.2582], ["O", "2i", 0.0027, 0.3488, 0.788], ["O", "2i", 0.0105, 0.7876, 0.6257], ["O", "2i", 0.0273, 0.3752, 0.5185], ["O", "2i", 0.0419, 0.9914, 0.7242], ["O", "2i", 0.0449, 0.6003, 0.8454], ["O", "2i", 0.116, 0.8171, 0.4073], ["O", "2i", 0.1881, 0.8373, 0.1827], ["O", "2i", 0.2115, 0.6852, 0.0224], ["O", "2i", 0.217, 0.7947, 0.8185], ["O", "2i", 0.2662, 0.1632, 0.5425], ["O", "2i", 0.3116, 0.4163, 0.3096], ["O", "2i", 0.3447, 0.5159, 0.6518], ["O", "2i", 0.3434, 0.9684, 0.3287], ["O", "2i", 0.3548, 0.8702, 0.6186], ["O", "2i", 0.394, 0.6239, 0.2191], ["O", "2i", 0.435, 0.582, 0.8635], ["F", "2i", 0.2459, 0.1576, 0.004]], "relaxed_in": "r²SCAN", "starting_structure": "a measured one from the Crystallography Open Database"}, "values": {"gap_slope_with_pressure_meV_per_GPa": 53.9, "gap_slope_with_log_volume_eV": -2.96, "least_direct_gap_slope_with_log_volume_eV": -2.94, "hydrostatic_bulk_modulus_GPa": 54.9}, "ground_state": {"method": "r²SCAN", "program": "our DFT code", "energy_above_hull_meV_per_atom": 0, "band_gap_eV": 5.28, "magnetic_order_without_4f_moments": "none"}, "notes_on_the_results": {"notes": ["With 2% less and more volume (steps of 0.02 in ln V), and the shape and atoms relaxed, the pressure changes by +1.13 and −1.06 GPa, which is a bulk modulus of 54.9 GPa. Each 1% of volume changes a by 0.36%, b by 0.30% and c by 0.33%, and the angles too.", "The r²SCAN gap changes by +56 meV when squeezed and by −62 meV when stretched, so dE/d ln V is −2.96 eV and dE/dP is 53.9 meV per GPa.", "The gap stays direct, so the least direct gap has nearly the same slope."]}, "run_times": {"this_property": ["Our DFT code, r²SCAN relaxation in a fixed cell, 9 runs (58 atoms, 48 k-points): from 77 s (4 steps) to 3.8 min (6 steps) on 16 vCPUs, summing to 18 min.", "Our DFT code, r²SCAN single point with band energies, 3 runs (58 atoms, 12 k-points, bands at 26 k-points): 17 to 31 s each on 16 vCPUs (AMD EPYC), summing to 65 s.", "Together these used 5.1 vCPU-hours."]}}